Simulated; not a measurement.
{"formula": "K4NaCu3F12", "space_group": "Im-3m", "property": "Bader charges", "method": {"name": "r²SCAN, with Bader's analysis of the density", "program": "our DFT code", "known_error": "In our tests on over 100 crystals, our DFT code's and VASP's mean charges of an element differed by 0.01 e in the median, and by about 0.3 e at most, in perchlorates, where our DFT code's match a calculation with all the electrons."}, "notes": ["Sites are numbered by element in the order of the structure's list, and are given only where an element's atoms differ by 0.05 e or more.", "A range is over the atoms of one site, which the magnetic order or its distortion makes unlike.", "A Bader charge is not an oxidation state: in a salt it's usually smaller, and in an alloy it also counts how the atoms share the space.", "Our own script averages the atoms' charges, and gives any maximum of the density on a bond between two like atoms of a non-metal or metalloid to those atoms.", "The remaining notes are on the crystal's structure and ground state.", "r²SCAN can choose the wrong magnetic order, or give one to a crystal that really has none."], "caution": "The crystal's structure or ground state is in some doubt; see the notes after the results.", "structure": {"cell": {"a": 8.104}, "sites": [["K", "8c", 0.25, 0.25, 0.25], ["Na", "2a", 0, 0, 0], ["Cu", "6b", 0, 0.5, 0.5], ["F", "12d", 0.25, 0, 0.5], ["F", "12e", 0.2707, 0, 0]], "relaxed_in": "r²SCAN", "starting_structure": "a calculated one from the Alexandria database"}, "values": {"mean_charges_e": {"K": 0.9, "Na": 0.9, "Cu": 1.53, "F": -0.76}, "charges_of_unlike_sites_e": {"Cu": {"from": 1.5, "to": 1.61}}, "mean_basin_volumes_Å3": {"K": 17.9, "Na": 7.2, "Cu": 7.9, "F": 13.6}}, "ground_state": {"method": "r²SCAN", "program": "our DFT code", "energy_above_hull_meV_per_atom": 0, "magnetic_order": "antiferromagnetic"}, "notes_on_the_results": {"notes": ["The remaining notes are on the crystal's structure and ground state.", "In its magnetic order, a distortion strains the crystal by up to 1.0% and shifts atoms by up to 0.07 Å, which is averaged out in the structure that is given.", "Without a U, the gap in r²SCAN of a compound with moments on an open d shell can be several times too narrow."]}, "run_times": {"this_property": ["Our DFT code, r²SCAN single point with Bader charges (40 atoms, 256 k-points, spin-polarised): 49 s on 16 vCPUs (AMD EPYC)."]}}